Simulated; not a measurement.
{"material": "amorphous Si₂₅Sb₁₀As₇Se₅₈", "nominal_atomic_percent": {"As": 7.0, "Sb": 10.0, "Se": 58.0, "Si": 25.0}, "how_its_cells_were_made": "A learned potential (a NEP) cooled 6 melts of about 100 atoms (starting temperature 1200 K) at 0.7 K/ps, under 0.3 GPa, and another, PET-MAD, annealed them. VASP, in r²SCAN+rVV10 without spin, then relaxed each glass's atoms and volume at 0 K. The melts were cooled under a load, which was chosen to bring six trial glasses near their measured densities. So fast a quench leaves more disorder than a real glass has, and the composition may really crystallise or unmix.", "cell": "Number 1 of 6. One cell's values scatter about the glass's.", "atoms_in_the_cell": {"As": 7, "Sb": 9, "Se": 56, "Si": 24}, "structure": {"method": "A learned potential's quench, last relaxed in r²SCAN+rVV10 by our DFT code.", "cubic_cell_side_angstrom": 14.198, "positions_angstrom": {"As": [[2.56, 4.83, 4.6], [10.94, 4.39, 8.4], [9.41, 3.01, 5.52], [13.73, 11.51, 5.64], [11.26, 0.66, 7.6], [3.33, 11.02, 5.64], [11.74, 2.94, 6.58]], "Sb": [[10.79, 7.52, 4.19], [3.16, 7.54, 9.36], [2.11, 2.86, 6.36], [4.67, 3.59, 7.53], [3.77, 0.68, 5.54], [7.04, 13.27, 13.34], [8.32, 3.73, 7.88], [5.97, 2.53, 5.15], [1.21, 4.05, 10.37]], "Se": [[0.18, 0.33, 12.15], [2.88, 10.97, 1.75], [4.91, 13.68, 11.9], [10.1, 13.59, 4.1], [1.78, 11.45, 10.95], [10.41, 5.74, 13.77], [0.46, 8.16, 1.55], [3.72, 7.3, 2.2], [5.76, 11.15, 14.13], [5.19, 4.08, 1.27], [0.08, 9.65, 8.11], [9.71, 9.24, 12.91], [7.93, 5.94, 6.5], [14.05, 11.14, 13.87], [11.53, 8.9, 2.03], [12.84, 1.84, 3.4], [12.25, 11.72, 10.59], [1.71, 3.48, 2.75], [3.02, 8.78, 13.07], [1.46, 5.78, 8.44], [13.56, 12.27, 3.3], [2.98, 1.89, 13.83], [6.53, 9.0, 3.06], [4.94, 4.88, 4.65], [13.14, 4.86, 11.39], [6.19, 9.37, 10.68], [8.17, 5.9, 2.77], [5.46, 12.17, 8.5], [11.16, 8.45, 9.11], [8.86, 11.81, 9.39], [13.97, 2.34, 9.03], [11.36, 14.1, 0.31], [7.74, 0.97, 9.88], [11.75, 5.3, 3.1], [13.92, 8.27, 11.54], [8.57, 6.3, 10.76], [4.43, 7.6, 7.07], [8.98, 11.43, 1.67], [2.86, 0.04, 3.21], [9.5, 2.74, 1.63], [11.27, 10.47, 5.92], [6.02, 12.4, 3.6], [12.85, 7.16, 5.77], [7.56, 13.84, 6.34], [6.35, 0.71, 1.06], [6.73, 7.14, 13.84], [4.8, 5.96, 10.66], [10.91, 1.77, 11.32], [12.99, 3.03, 0.04], [3.98, 1.61, 9.26], [2.06, 5.31, 13.59], [1.7, 9.3, 4.91], [1.84, 12.61, 6.58], [13.15, 13.98, 6.32], [6.25, 3.02, 12.15], [7.75, 9.29, 7.14]], "Si": [[12.93, 9.59, 9.96], [12.33, 13.97, 4.12], [12.16, 3.27, 10.1], [9.99, 4.99, 1.71], [6.59, 7.21, 10.02], [6.62, 7.38, 7.69], [2.97, 3.8, 0.9], [8.79, 7.12, 12.89], [14.06, 12.29, 11.88], [7.41, 13.35, 8.55], [12.42, 1.22, 12.95], [6.76, 11.01, 1.97], [12.31, 8.9, 7.15], [3.7, 12.16, 3.51], [5.64, 1.31, 10.76], [2.24, 9.02, 2.72], [7.03, 10.53, 8.89], [5.23, 2.28, 14.06], [2.26, 7.29, 0.46], [11.62, 1.89, 1.45], [7.76, 7.81, 1.57], [9.56, 0.68, 5.92], [1.11, 9.85, 12.45], [9.55, 9.28, 1.01]]}}, "density": {"method": "The volume that VASP's r²SCAN+rVV10 gave after the learned potential's quench.", "known_error": "It was about 4% under the measured density in 32 chalcogenide glasses and films.", "g_per_cm3": 3.9}, "thermal_conductivity": {"method": "Calculated by the harmonic theory of Allen and Feldman, in r²SCAN+rVV10 without spin, by our plane-wave PAW DFT code. That relaxed the cell's atoms again at its volume, to 0.003 eV/Å, and found its force constants by perturbation theory, at 300 eV and Γ. They were interpolated to 4×4×4 wavevectors, with the long-ranged forces of the Born charges. A mode's diffusivity sums its couplings to the others by the heat flux, and we gave that sum's delta function a Gaussian's standard deviation of 0.49 meV, which is four spacings of the lower half of the modes. The modes have Bose–Einstein statistics, and the structure is frozen at every temperature. Anharmonicity, the long free paths of sound waves, any electrons' heat and a film's interfaces are left out.", "known_error": "It usually reads low, and it failed its check on changes. For about 35 chalcogenide glasses and films at room temperature, it gave a median of about 0.75 of the measured value, and 0.6 to 1.15 for eight in ten. Most bulk selenides read about 0.7, as did Ge₂Sb₂Te₅, the best-measured film, while one laboratory's films and two Te-rich glasses mostly read high. It followed the changes among bulk Ge–Ga–Se glasses, but among like tellurides it did worse than assuming none. Other temperatures are unchecked, and many such glasses soften or crystallise below 600 K.", "at_300_k_w_per_m_k": 0.17, "along_x_y_and_z_at_300_k_w_per_m_k": [0.125, 0.202, 0.182], "by_temperature_w_per_m_k": {"100 K": 0.142, "150 K": 0.155, "200 K": 0.162, "250 K": 0.167, "300 K": 0.17, "400 K": 0.173, "500 K": 0.175, "600 K": 0.176}}, "dielectric_response": {"method": "Perturbation theory in r²SCAN+rVV10 by our DFT code, on one shifted k-point, with the ions' part from the harmonic modes at Γ. One soft mode can dominate that part in a cell.", "known_error": "These weren't checked against measurements, and defect levels in a quenched cell's gap can inflate them. In 99 chalcogenide cells the electronic constant was a median 6% above that of a method in VASP, and the static one 9%.", "electronic_dielectric_constant": 6.31, "static_dielectric_constant": 18.9, "mean_born_charges_e": {"As": 0.63, "Sb": 1.59, "Se": -1.31, "Si": 2.28}}, "run_times": ["r²SCAN+rVV10 relaxation, perturbation theory with a field and Allen–Feldman sums in our DFT code (96 atoms): 749 s on 16 vCPUs (AMD EPYC)."]}